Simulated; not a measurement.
{"formula": "Li3Cr3SiO8", "space_group": "R-3m", "property": "relaxed structure and formation energy", "method": {"name": "r²SCAN+U (U = 1 eV on Cr)", "program": "dft", "known_error": "On oxides and halides with a U in our tests, it missed measured formation enthalpies by 0.03 eV per atom and volumes by 1% on average. Its competing phases and elements may have used any of our builds. Put on one zero, their energies agreed within 0.13 meV per atom in nine of ten, but about one magnetic run in fifty ended in another state."}, "notes": ["A learned potential took the relaxation's first steps, and DFT finished it. No distortion of lower symmetry was looked for, except any that an order of spins or orbitals brings, so the crystal may be unstable against one.", "The hull is built from a list of measured and predicted phases of these elements, in the same method. Most of those were relaxed by a learned potential and then loosely by DFT, which in a few left the potential's cell as it was.", "The energies of the metals with a U, and of O₂, F₂ and Cl₂, each have a shift that is fitted to measured formation enthalpies.", "A label such as O1 counts that element's sites, in the structure's order.", "The formation energy is relative to bcc Li, Cr's fitted energy, diamond Si and O₂'s fitted energy.", "Its gap is called direct or indirect in the zone of the magnetic cell, which is twice as large as the crystal's primitive cell and folds its bands.", "In our tests on oxides, the gap in r²SCAN with a U missed measured ones by 0.5 eV on average, and was about as often too wide as too narrow.", "r²SCAN+U can choose the wrong magnetic order, or give one to a crystal that really has none."], "caution": "Some of these results are doubtful; see the notes after them.", "structure": {"cell": {"a": 5.722, "c": 14.411}, "sites": [["Li", "9d", 0.5, 0, 0.5], ["Cr", "9e", 0.5, 0, 0], ["Si", "3a", 0, 0, 0], ["O", "6c", 0, 0, 0.2577], ["O", "18h", 0.1509, 0.8491, 0.0692]], "relaxed_in": "r²SCAN+U (U = 1 eV on Cr)", "before_relaxation": {"source": "a calculated one from the Alexandria database", "space_group": "R-3m", "cell": {"a": 5.839, "c": 14.612}, "sites": [["Li", "9d", 0.5, 0, 0.5], ["Cr", "9e", 0.5, 0, 0], ["Si", "3a", 0, 0, 0], ["O", "6c", 0, 0, 0.2588], ["O", "18h", 0.1502, 0.8498, 0.0689]]}}, "values": {"formation_energy_eV_per_atom": -2.527, "energy_above_hull_meV_per_atom": 31, "band_gap_eV": 3.45, "gap_is_direct": false, "least_direct_gap_eV": 3.49, "density_g_per_cm3": 4.06, "volume_Å3_per_atom": 9.08, "magnetic_order": "antiferromagnetic", "kind_of_order_is_decided_in_this_method": false, "net_moment_μB_per_formula_unit": 0.0, "dimensions_of_bonding": 3, "is_polar": false, "nearest_neighbours_Å": {"Si–O": 1.8, "Cr–O": 1.98, "Li–O": 2.11}, "neighbours": {"Li": "6 O at 2.11 Å [LiO₆ octahedron, angles 76 to 104°]", "Cr": "6 O (2 at 1.98 and 4 at 2.00 Å) [CrO₆ octahedron, angles 77 to 103°]", "Si": "6 O at 1.80 Å [SiO₆ octahedron]", "O1": "3 Cr at 1.98 Å and 3 Li at 2.11 Å", "O2": "1 Si at 1.80 Å, 2 Cr at 2.00 Å and 2 Li at 2.11 Å"}, "shortest_distances_of_other_pairs_Å": {"Li–Li": 2.86, "Cr–Cr": 2.86, "Cr–Si": 2.86, "Li–Cr": 2.92, "Li–Si": 2.92}, "lowest_mixture_of_other_formulas": [{"formula": "Li2SiO3", "space_group": "Cmc2_1", "share_of_atoms": 0.4, "formation_energy_eV_per_atom": -2.808, "structure_is_from": "the Materials Project"}, {"formula": "Cr2O3", "space_group": "R-3c", "share_of_atoms": 0.333, "formation_energy_eV_per_atom": -2.375, "structure_is_from": "the Materials Project"}, {"formula": "LiCrO2", "space_group": "R-3m", "share_of_atoms": 0.267, "formation_energy_eV_per_atom": -2.41, "structure_is_from": "the Materials Project"}], "energy_above_that_mixture_meV_per_atom": 31}, "notes_on_the_results": {"notes": ["Through its 6 O, Li shares edges with 4 Li, 4 Cr and 2 Si, and corners with 6 Cr. Through its 6 O, Cr shares edges with 4 Li, 4 Cr and 2 Si, and corners with 6 Li. Through its 6 O, Si shares edges with 6 Li and 6 Cr.", "Another structure of this formula, one from the Materials Project in space group P2/m, lies 21 meV per atom above the crystal.", "The magnetic order is undecided, since the lowest states are too close to rank with confidence.", "A non-collinear magnetic order, of which none was calculated, is likely to be lower.", "In its magnetic order, a distortion shifts atoms by up to 0.02 Å, which is averaged out in the structure that is given.", "Occupations of the d shells' natural orbitals, out of 1 for each spin, with U = 1 eV on Cr: Cr, majority 0.99, 0.98 × 2, 0.32, 0.31 and minority 0.25, 0.24, 0.11, 0.10, 0.07."]}, "run_times": {"relaxation_and_ground_state": ["The learned potential PET-OMat, first guess at the structure, which DFT may not use (15 atoms): 9 s on 4 vCPUs (AMD EPYC).", "r²SCAN+U single point, 5 runs: from 7 s (15 atoms, 4×4×4 k-mesh, light settings) to 15 s (30 atoms, 32 k-points, spin-polarised, light settings) on 4 vCPUs (Intel Xeon), summing to 56 s.", "r²SCAN+U single point, 7 runs (spin-polarised): from 4 s (30 atoms, 32 k-points, light settings) to 37 s (30 atoms, 150 k-points) on 16 vCPUs, summing to 88 s.", "r²SCAN+U relaxation (15 atoms, 4×4×4 k-mesh, spin-polarised, 6 steps): 22 s on 4 vCPUs (Intel Xeon).", "r²SCAN+U relaxation, 2 runs (spin-polarised): 11 s (30 atoms, 36 k-points, 5 steps) and 17 s (15 atoms, 4×4×4 k-mesh, 6 steps) on 16 vCPUs.", "r²SCAN+U single point with band energies, 2 runs (30 atoms, 150 k-points, spin-polarised): 33 s (bands at 41 k-points) and 79 s (bands at 98 k-points) on 16 vCPUs.", "Together these used 67 vCPU-minutes."]}}